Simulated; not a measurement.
{"formula": "Ga3AlP4", "space_group": "P-43m", "property": "a dopant's or impurity's charge states, levels and formation energy", "of": {"defect": "Zr on Ga's site"}, "series": ["Guests on Ga's site in Ga3AlP4 (P-43m)", "Zr on Ga's site in different crystals"], "results": {"r²SCAN": {"method": {"name": "r²SCAN supercell at one k-point, searched from several starting structures in PBEsol, corrected for its size, and set against HSE06's band edges, with the energies of the states that are stable or nearly so from a larger supercell of 96 atoms", "program": "VASP 6.6.1 for the supercells and the alignment of the band edges, and our DFT code for the host's permittivities, gap in HSE06 and competing phases, with our own scripts for the search, the relaxations and the size correction", "known_error": "As it's run here, against 33 measured levels of 4d and 5d metals on a site (21 in Si or Ge), this method was 0.18 eV off on average, or 14% of the gap (35% at worst), and mostly too high, where guessing mid-gap is 26% off. Any that it didn't find in the gap (5) count as at its edge. That passed our mark. As it's run here, 16 levels of single donors were 0.12 eV from measured ones on average, or 39% of their mean depth. It gave no value for 4 more, which may be the harder ones. The tests of the method as it's run here weren't blind: the calculation, and our rules for which values count, were refined after results on those cases had been seen, though nothing was fitted to them. With earlier builds and no larger supercell, a blind test missed our pass mark on 20 donors, whose depths were 0.15 eV from measured ones on average (75% of the mean depth). Formation energies were checked only for 8 interstitial 3d metals in Si, and were 0.43 eV (16%) from measured ones on average, and mostly too low.", "formation_energies": "They are VASP's, all shifted by under 0.01 eV, which is our DFT code's difference from it on single points at a charge of +1, each with its own elements. That is because VASP's PAW files here are lighter."}, "values": {"host_band_gap_in_HSE06_eV": 2.29, "stable_charges": [1, 0, -1], "transition_levels": [{"charges": "+1/0", "above_valence_band_eV": 1.42, "below_conduction_band_eV": 0.86}, {"charges": "0/-1", "above_valence_band_eV": 2.14, "below_conduction_band_eV": 0.14}], "formation_energy_with_fermi_level_at_valence_band_top_eV": {"+1": 1.48, "0": 2.9, "-1": 5.05, "-2": 7.94}, "formation_energy_with_fermi_level_in_mid_gap_eV": 2.62, "growth_for_these_energies": {"favours_the_defect": "most", "chemical_potentials_from_elements_at_0_K_eV": {"Zr": -2.08, "Ga": 0.0}, "in_equilibrium_with": ["solid GaP from the Materials Project", "solid ZrP from the Materials Project"]}, "unpaired_electrons": {"+1": 0, "0": 1, "-1": 2}, "capture_of_a_carrier": {"charge_before": 0, "captures": "hole", "zero_phonon_line_eV": 1.42, "relaxation_energy_eV": 0.11, "mean_phonon_energy_meV": null, "huang_rhys_factor": null, "classical_barrier_to_nonradiative_capture_eV": null, "emission_peak_if_radiative_eV": 1.32, "emission_width_at_300_K_eV": 0.17}}, "bader_charges": {"method": "Bader's partition of r²SCAN's density in our DFT code, on VASP's structures and spins, in units of e. They are usually much smaller than formal charges.", "by_the_cell's_charge": {"+1": {"guest": 1.9, "atom_that_it_replaces": 0.92, "nearest_neighbours": [{"element": "P", "count": 4, "mean_charge": -1.4, "in_the_perfect_crystal": -1.24}]}, "0": {"guest": 1.69, "atom_that_it_replaces": 0.92, "nearest_neighbours": [{"element": "P", "count": 4, "mean_charge": -1.43, "in_the_perfect_crystal": -1.24}]}, "−1": {"guest": 1.5, "atom_that_it_replaces": 0.92, "nearest_neighbours": [{"element": "P", "count": 4, "mean_charge": -1.46, "in_the_perfect_crystal": -1.24}]}}}, "second_code": {"method": "Our DFT code repeated the stable states in r²SCAN as single points on VASP's structures and spins, with its own PAW files and its own energies of the elements. It then searched each for a lower electronic state, with the spin free and the atoms held. The structures, the band edges, any change in a larger supercell and any hydrogen-like estimate are taken from the first calculation, so those aren't checked.", "levels_above_valence_band": {"(+1/0)": {"VASP_eV": 1.42, "dft_eV": 1.42, "difference_as_percent_of_the_gap": 0.0}, "(0/−1)": {"VASP_eV": 2.14, "dft_eV": 2.14, "difference_as_percent_of_the_gap": -0.3}}, "formation_energy_from_the_elements_in_mid_gap": {"VASP_eV": 0.54, "dft_eV": 0.55, "difference_as_percent": 0.7}, "search_by_charge": {"+1": "It found no state more than 0.05 eV lower.", "0": "It found no state more than 0.05 eV lower.", "−1": "It found no state more than 0.05 eV lower."}}, "g0w0": {"method": "Our DFT code ran G₀W₀ from r²SCAN, without spin–orbit coupling, on the host's own cell, with a k-mesh of 3×3×3, and on the defect's closed shells, with the supercell's 48 sites and one k-point. A closed shell's quasiparticle gives the level with the atoms held, and our own code corrects that for the cell's size, taking its charge as a point. VASP's energy of the relaxation that follows is added where an electron leaves, and subtracted where one arrives. A level that takes several electrons at once is the mean of its steps. These levels weren't converged in the cell's size or checked against measurements, and a d or f level can depend strongly on the functional from which G₀W₀ starts.", "host's_gap_eV": 2.5, "levels": {"(+1/0)": {"r²SCAN's_level_as_percent_of_HSE06's_gap": 62, "G₀W₀'s_level_above_its_valence_band_eV": 1.64, "as_percent_of_its_gap": 66, "steps": [{"from_charge": 1, "to_charge": 0, "G₀W₀'s_level_with_the_atoms_held_eV": 1.73, "r²SCAN's_relaxation_energy_eV": 0.1, "change_in_a_larger_supercell_eV": 0.01}]}}}}, "HSE06": {"method": {"name": "HSE06 supercell at one k-point, with the atoms relaxed from where r²SCAN left them after a search in PBEsol, and corrected for its size, with r²SCAN's changes of energy in a larger supercell of 96 atoms", "program": "Our DFT code, after the semilocal runs in VASP 6.6.1, with our own scripts for the search, the relaxations and the size correction", "known_error": "As it's run here, against 33 measured levels of 4d and 5d metals on a site (21 in Si or Ge), this method was 0.12 eV off on average, or 10% of the gap (32% at worst), and mostly too high, where guessing mid-gap is 26% off. Any that it didn't find in the gap (6) count as at its edge. That passed our mark. As it's run here, 19 levels of single donors were 0.10 eV from measured ones on average, or 32% of their mean depth. It gave no value for 1 more, which may be the harder ones. The tests of the method as it's run here weren't blind: the calculation, and our rules for which values count, were refined after results on those cases had been seen, though nothing was fitted to them. With an earlier build of VASP, no larger supercell and the atoms held, a blind test missed our pass mark on 20 donors, whose depths were 0.13 eV from measured ones on average (59% of the mean depth)."}, "values": {"host_band_gap_eV": 2.29, "stable_charges": [1, 0, -1], "transition_levels": [{"charges": "+1/0", "above_valence_band_eV": 1.4, "below_conduction_band_eV": 0.88}, {"charges": "0/-1", "above_valence_band_eV": 2.21, "below_conduction_band_eV": 0.08}], "capture_of_a_carrier": {"charge_before": 0, "captures": "hole", "zero_phonon_line_eV": 1.4, "relaxation_energy_eV": 0.11, "mean_phonon_energy_meV": null, "huang_rhys_factor": null, "classical_barrier_to_nonradiative_capture_eV": null, "emission_peak_if_radiative_eV": 1.3, "emission_width_at_300_K_eV": 0.17}}}, "DD-RSH-CAM": {"method": {"name": "DD-RSH-CAM supercell at one k-point, with the atoms relaxed from where r²SCAN left them after a search in PBEsol, and corrected for its size, with r²SCAN's changes of energy in a larger supercell of 96 atoms", "program": "Our DFT code, after the semilocal runs in VASP 6.6.1, with our own scripts for the search, the relaxations and the size correction", "known_error": "As it's run here, against 31 measured levels of 4d and 5d metals on a site (21 in Si or Ge), this method was 0.17 eV off on average, or 13% of the gap (32% at worst), and mostly too high, where guessing mid-gap is 25% off. Any that it didn't find in the gap (6) count as at its edge. That passed our mark. It gave no value for 2 more. As it's run here, 20 levels of single donors were 0.15 eV from measured ones on average, or 50% of their mean depth, and mostly too deep. The tests of the method as it's run here weren't blind: the calculation, and our rules for which values count, were refined after results on those cases had been seen, though nothing was fitted to them. With an earlier build of VASP, no larger supercell and the atoms held, a blind test missed our pass mark on 17 donors, whose depths were 0.19 eV from measured ones on average (79% of the mean depth)."}, "values": {"host_band_gap_eV": 2.37, "stable_charges": [1, 0, -1], "transition_levels": [{"charges": "+1/0", "above_valence_band_eV": 1.51, "below_conduction_band_eV": 0.87}, {"charges": "0/-1", "above_valence_band_eV": 2.27, "below_conduction_band_eV": 0.1}], "capture_of_a_carrier": {"charge_before": 0, "captures": "hole", "zero_phonon_line_eV": 1.51, "relaxation_energy_eV": 0.11, "mean_phonon_energy_meV": null, "huang_rhys_factor": null, "classical_barrier_to_nonradiative_capture_eV": null, "emission_peak_if_radiative_eV": 1.4, "emission_width_at_300_K_eV": 0.18}}}}, "agreement": "The functionals r²SCAN, HSE06 and DD-RSH-CAM agree that this defect can turn positive (a donor level) or negative (an acceptor level), and that it is stable at a charge of +1, 0 and −1. A level counts here however deep it is, and needn't dope the crystal. Of the levels that can be compared, (0/−1) differs most: r²SCAN, HSE06 and DD-RSH-CAM put it 93%, 97% and 96% of the way up their gaps, and differ by 4% of the gap. These results aren't independent: the hybrids start from r²SCAN's structures and spins, or from each other's, and try no other charge, and r²SCAN takes HSE06's band edges.", "formation_energy_from_the_elements_in_mid_gap": {"about": "The guest comes from its element at 0 K, and any atom that it replaces returns to its own, so no compound limits their chemical potentials. The Fermi level is in the middle of HSE06's gap, and each method has its own lowest charge there. The elements have r²SCAN's structures and magnetic orders in each method, but for weak moments and moves worth under 0.05 eV, and any change that r²SCAN found in a larger supercell is added in each. Unless it's noted otherwise, the r²SCAN and rev-vdW-DF2 values are VASP's, shifted by our DFT code's difference from it on single points in r²SCAN. The HSE06 value comes from the same code and supercells as its levels, with no dispersion forces. The rev-vdW-DF2 value comes from single points in VASP on r²SCAN's structures and spins, at each charge within 0.5 eV of the lowest in r²SCAN. HSE06's and rev-vdW-DF2's formation energies haven't been checked against measurements. HSE06's value rests on elemental Zr, and a hybrid is poorly suited to a metal with partly filled d bands.", "r²SCAN": {"program": "VASP, shifted towards our DFT code", "charge": 1, "energy_eV": 0.55}, "HSE06": {"program": "our DFT code", "charge": 1, "energy_eV": 0.64, "by_charge_with_fermi_level_at_valence_band_top_eV": {"+1": -0.5, "0": 0.9, "−1": 3.11}}, "rev-vdW-DF2": {"program": "VASP, shifted towards our DFT code", "charge": 1, "energy_eV": 0.79}, "agreement": {"on_the_sign": "they agree", "spread_eV": 0.24, "spread_as_percent_of_the_mean_size": 36}}, "explaining_quantities": {"about": "These are for the first supercell, and the charges that came out stable, except those whose energy is only an estimate. Each functional relaxes from the last one's structure, and stops once it's predicted to gain under 8 meV more (16 in r²SCAN, after its first step), so distances may be a few hundredths of an Å off its own minimum, or still the last one's. One k-point can split bonds that should be equal, by as much as 6% for a soft centre in a narrow gap, and so a splitting of that size doesn't show a real distortion. A guest's move off its site may be false too. Orbitals are Kohn–Sham ones at the supercell's one k-point, which misses the band edges, and count from that functional's own valence-band top with no correction for the cell's charge, so they aren't transition levels. The nearest atoms needn't all be bonded.", "host_band_edges_on_r²SCAN's_structure_with_the_mean_potentials_aligned": {"r²SCAN": {"valence_band_top_eV": 0.0, "conduction_band_bottom_eV": 1.89}, "HSE06": {"valence_band_top_eV": -0.26, "conduction_band_bottom_eV": 2.03}}, "host_static_permittivity_in_r²SCAN_principal_values": [10.9, 10.9, 10.9], "r²SCAN": {"moments_and_shares": "within VASP's atomic spheres", "nearest_atoms_of_the_replaced_atom_Å": {"P": [2.36, 2.36, 2.36, 2.36]}, "by_charge": {"+1": {"nearest_atoms_Å": {"P": [2.53, 2.53, 2.53, 2.53]}, "guest_off_its_site_Å": 0.03, "largest_move_of_a_host_atom_Å": 0.18, "the_cell's_moment_μB": 0, "highest_filled_orbital": {"eV": -0.71, "percent_on_the_guest": 4}, "lowest_empty_orbital": {"eV": 1.37, "percent_on_the_guest": 70}}, "0": {"nearest_atoms_Å": {"P": [2.54, 2.54, 2.54, 2.54]}, "guest_off_its_site_Å": 0.02, "largest_move_of_a_host_atom_Å": 0.19, "the_cell's_moment_μB": 1, "moment_on_the_guest_μB": 0.51, "highest_filled_orbital": {"eV": 1.27, "percent_on_the_guest": 72}, "lowest_empty_orbital": {"eV": 1.78, "percent_on_the_guest": 68}}, "-1": {"nearest_atoms_Å": {"P": [2.54, 2.54, 2.54, 2.54]}, "guest_off_its_site_Å": 0.02, "largest_move_of_a_host_atom_Å": 0.19, "the_cell's_moment_μB": 2, "moment_on_the_guest_μB": 0.86, "highest_filled_orbital": {"eV": 1.73, "percent_on_the_guest": 70}, "lowest_empty_orbital": {"eV": 2.13, "percent_on_the_guest": 10}}}}, "HSE06": {"moments_and_shares": "Hirshfeld's and Voronoi's, in our DFT code", "nearest_atoms_of_the_replaced_atom_Å": {"P": [2.36, 2.36, 2.36, 2.36]}, "by_charge": {"+1": {"nearest_atoms_Å": {"P": [2.51, 2.51, 2.51, 2.51]}, "guest_off_its_site_Å": 0.03, "largest_move_of_a_host_atom_Å": 0.16, "the_cell's_moment_μB": 0, "highest_filled_orbital": {"eV": -0.75, "percent_on_the_guest": 2}, "lowest_empty_orbital": {"eV": 1.88, "percent_on_the_guest": 46}}, "0": {"nearest_atoms_Å": {"P": [2.51, 2.51, 2.51, 2.51]}, "guest_off_its_site_Å": 0.02, "largest_move_of_a_host_atom_Å": 0.16, "the_cell's_moment_μB": 1, "moment_on_the_guest_μB": 0.62, "highest_filled_orbital": {"eV": 1.25, "percent_on_the_guest": 53}, "lowest_empty_orbital": {"eV": 2.32, "percent_on_the_guest": 35}}, "-1": {"nearest_atoms_Å": {"P": [2.51, 2.51, 2.52, 2.52]}, "guest_off_its_site_Å": 0.02, "largest_move_of_a_host_atom_Å": 0.16, "the_cell's_moment_μB": 2, "moment_on_the_guest_μB": 1.08, "highest_filled_orbital": {"eV": 1.8, "percent_on_the_guest": 49}, "lowest_empty_orbital": {"eV": 2.57, "percent_on_the_guest": 4}}}}, "DD-RSH-CAM": {"moments_and_shares": "Hirshfeld's and Voronoi's, in our DFT code", "nearest_atoms_of_the_replaced_atom_Å": {"P": [2.37, 2.37, 2.37, 2.37]}, "by_charge": {"+1": {"nearest_atoms_Å": {"P": [2.5, 2.5, 2.5, 2.51]}, "guest_off_its_site_Å": 0.03, "largest_move_of_a_host_atom_Å": 0.15, "the_cell's_moment_μB": 0, "highest_filled_orbital": {"eV": -0.74, "percent_on_the_guest": 2}, "lowest_empty_orbital": {"eV": 2.04, "percent_on_the_guest": 45}}, "0": {"nearest_atoms_Å": {"P": [2.52, 2.52, 2.52, 2.52]}, "guest_off_its_site_Å": 0.02, "largest_move_of_a_host_atom_Å": 0.16, "the_cell's_moment_μB": 1, "moment_on_the_guest_μB": 0.62, "highest_filled_orbital": {"eV": 1.26, "percent_on_the_guest": 53}, "lowest_empty_orbital": {"eV": 2.45, "percent_on_the_guest": 35}}, "-1": {"nearest_atoms_Å": {"P": [2.52, 2.52, 2.52, 2.52]}, "guest_off_its_site_Å": 0.02, "largest_move_of_a_host_atom_Å": 0.16, "the_cell's_moment_μB": 2, "moment_on_the_guest_μB": 1.07, "highest_filled_orbital": {"eV": 1.79, "percent_on_the_guest": 49}, "lowest_empty_orbital": {"eV": 2.69, "percent_on_the_guest": 4}}}}}, "structure": {"host": {"relaxed_in": "r²SCAN", "relaxed_by": "our DFT code", "cell": {"a": 5.459}, "sites": [["Ga", "3c", 0, 0.5, 0.5], ["Al", "1a", 0, 0, 0], ["P", "4e", 0.25, 0.25, 0.25]], "starting_structure": "an ordered model of a disordered alloy, made by putting other elements into a structure from the Materials Project or the Crystallography Open Database and relaxing it with the learned potential PET-OMat"}, "defect_in_r²SCAN": {"supercell_vectors_Å": [[-5.459, -5.459, 5.459], [-5.459, 5.459, 5.459], [-5.459, 0.0, -10.919]], "the_16_nearest_atoms_from_the_guest_by_charge_Å": {"+1": [["P", -1.46, 1.44, -1.47], ["P", 1.47, 1.44, 1.46], ["P", -1.45, -1.49, 1.44], ["P", 1.45, -1.48, -1.45], ["Al", 0.0, 2.75, 2.76], ["Ga", -2.77, 0.0, 2.76], ["Ga", -2.78, 2.75, 0.01], ["Al", 0.01, 2.75, -2.78], ["Al", 0.03, -2.79, 2.76], ["Ga", 2.79, 2.75, -0.03], ["Ga", 2.78, 0.0, -2.77], ["Al", -0.02, -2.79, -2.77], ["Ga", 2.78, -0.04, 2.77], ["Ga", -2.77, -0.05, -2.79], ["Ga", -2.77, -2.8, -0.04], ["Ga", 2.78, -2.8, 0.02]], "0": [["P", -1.48, 1.46, -1.46], ["P", 1.49, 1.46, 1.44], ["P", -1.46, -1.5, 1.44], ["P", 1.47, -1.49, -1.45], ["Al", 0.01, 2.75, 2.74], ["Al", 0.0, 2.74, -2.75], ["Ga", -2.76, -0.02, 2.74], ["Al", 0.02, -2.78, 2.74], ["Ga", 2.77, -0.02, -2.76], ["Al", -0.01, -2.78, -2.75], ["Ga", 2.78, -0.02, 2.75], ["Ga", -2.77, -0.02, -2.77], ["Ga", -2.79, 2.76, -0.01], ["Ga", 2.8, 2.76, -0.01], ["Ga", -2.78, -2.8, 0.0], ["Ga", 2.78, -2.8, -0.01]], "-1": [["P", 1.47, -1.46, -1.47], ["P", 1.49, 1.45, 1.45], ["P", -1.47, 1.45, -1.48], ["P", -1.46, -1.48, 1.46], ["Al", 0.04, 2.75, 2.74], ["Ga", -2.76, -0.02, 2.74], ["Al", -0.01, 2.75, -2.76], ["Ga", -2.76, 2.75, -0.02], ["Al", 0.01, -2.77, 2.74], ["Al", 0.02, -2.76, -2.76], ["Ga", -2.75, -2.78, 0.01], ["Ga", 2.78, 2.75, -0.01], ["Ga", 2.78, 0.0, 2.75], ["Ga", -2.76, -0.01, -2.78], ["Ga", 2.78, -0.02, -2.76], ["Ga", 2.77, -2.78, -0.03]]}}}, "notes": {"on all the methods": ["Charges from +1 to −3 were calculated, in a supercell of 48 atoms whose images lie 9.5 Å apart. There, at one mean-value k-point, away from Γ, VASP relaxed 32 defect structures with PBEsol, and then, with r²SCAN, the best at each charge that the defect held. A relaxation stops, often at its first step in the second functional, once it is predicted to gain under 4 meV more in the first or 8 meV in the second (16 after its first step), and that gain is counted. One that runs out of steps may have up to 50 meV left. The size correction (after Kumagai and Oba) uses a static permittivity of 10.9. Of the structures in PBEsol, 12 began from random distortions, at charges of +1, 0 and −1. Where PBEsol left other forms near the best there, the lowest few were relaxed in r²SCAN too. That stage found no clearly lower state that is counted.", "Only the nearest neighbours are listed, so longer bonds may be left out.", "Every value leaves out spin–orbit coupling, which in r²SCAN narrows the host's gap by 0.02 eV (1%).", "The host was relaxed with its symmetry kept. On a coarser k-mesh that both codes took, VASP's gap with the supercell's PAW files differs from our DFT code's in HSE06 by +0.000 eV (+0.0%), and in DD-RSH-CAM by +0.007 eV (+0.3%).", "DD-RSH-CAM's share of exact exchange comes from the electronic permittivity in r²SCAN, and wasn't made self-consistent. Fitted to the screening in the random-phase approximation on r²SCAN's bands, its inverse range is 1.25 Å⁻¹.", "The search can still miss a lower structure. In 91 settled defects of a random sample, twelve further random starting structures at each charge that they held lowered the least energy at some Fermi level by over 0.1 eV in 11, in r²SCAN's first supercell. The median of those falls was 0.4 eV (17% of the gap), and the largest 1.9 eV. Counting unstable charges too, 27 of 424 states fell by over 0.1 eV. This record's values include no such further random structures.", "To scale any error here, 0.1 eV is 4.4% of this crystal's gap in HSE06. The tests and other runs of ours that the methods' notes cite mostly used earlier builds of the programs."], "on r²SCAN": ["Aligned by the mean electrostatic potential, HSE06's valence-band top lies 0.26 eV below r²SCAN's, and its conduction-band bottom 0.14 eV above r²SCAN's, whose gap is 1.89 eV with the supercell's settings. Unless it is said below, a deep level stays put while those edges move, so its depth changes by that edge's shift.", "With r²SCAN, VASP also relaxed the states that are stable or nearly so in a larger supercell, of 96 atoms whose images lie 13.4 Å apart, and corrected them likewise. That changed their energies by −0.02 eV at +1, −0.01 eV at 0 and −0.01 eV at −1. The results include those changes, while the structures and the relaxation that follows a capture are the first cell's. Any other charge takes the change of the nearest one that was repeated. Counting from the valence-band top, the first cell alone gave (+1/0) at 1.42 eV; (0/−1) at 2.14 eV.", "At a charge of +1, it has 4 P at 2.53 Å, where Ga had 4 P at 2.36 Å. At a charge of 0, with one unpaired electron and 73% of the atoms' spin on one Zr, it has 4 P at 2.54 Å, where Ga had 4 P at 2.36 Å. At a charge of −1, with two unpaired electrons and 68% of the atoms' spin on one Zr, it has 4 P at 2.54 Å, where Ga had 4 P at 2.36 Å.", "These energies put the crystal 3 meV per atom above its competing phases of other formulas, which is within the functional's error, so it is taken as level with them, which narrows the chemical potentials' range or fixes them.", "At a charge of 0 the defect can capture a hole from the valence-band top, which frees 1.42 eV. The atoms then move, by 1.0 amu^½ Å in mass-weighted distance, and give 0.11 eV to phonons, so the emission peaks at 1.32 eV. Of that relaxation, 0.05 eV is the correction for the cell's size, mostly for the ions' polarisation beyond it. The motion and its forces are only those within the cell. They relax too little within the cell for the phonons' energy to be told from noise, but by a classical estimate the band is 0.17 eV wide at half its height at 300 K. As it came, that energy is 39 meV, for a Huang–Rhys factor of 2.7, which is only for information. The two states' parabolas cross 4.1 eV up, which is the classical barrier to capture without light. Any error in HSE06's gap passes into these energies. This isn't the light of a transition within Zr's own d or f shells, which wasn't calculated. With so little relaxation the barrier can't be told from noise either. In our tests of an earlier version of this method in GaN, emission peaks were 0.15 to 0.9 eV too low, or 4 to 26% of its gap.", "Where Zr has a partly filled d or f shell, its levels are less sure, since r²SCAN misplaces such a shell.", "With the Fermi level at the valence-band top, the formation energy is 11.00 eV at a charge of −3. By these runs that charge is never stable, and in a larger cell the defect may not keep it.", "At a charge of −2, where it isn't stable, the last carriers may be the band's own, which only so small a cell holds near the defect.", "The chemical potentials rest on energies at 0 K in r²SCAN, by our DFT code, of the elements, the host and any competing phases, each relaxed within its symmetry and searched for lower magnetic states in small cells. Those phases were picked from lists of known and predicted crystals by earlier calculations and learned potentials' estimates, so one may have been missed. Unmeasured cells that seem to be only the host with a little of the guest weren't counted.", "The formation energy depends only on the difference between the two chemical potentials, and other pairs may give the same."], "on HSE06": ["Our DFT code then relaxed the perfect cell and five of the defect's structures in HSE06, on the same lattice. The perfect cell's atoms hardly moved. The valence-band top and the gap of 2.29 eV are HSE06's by our DFT code for the crystal's own cell, whose atoms were relaxed likewise, but on a k-mesh and with its symmetry kept. That hardly changed the gap.", "At each structure's end our DFT code searched for a lower electronic state, with the net spin free. The atoms were held in that search, so it can miss a state that is lower only once they have moved. At a charge of −3 it found a state 0.09 eV lower, with a net moment of 0.0 μB, which isn't counted, since a carrier is in a band or a wide orbital there, which gains too much by exchange with itself in so small a cell.", "With r²SCAN, VASP also relaxed the states that are stable or nearly so in a larger supercell, of 96 atoms whose images lie 13.4 Å apart, and corrected them likewise. That changed their energies by −0.02 eV at +1, −0.01 eV at 0 and −0.01 eV at −1. HSE06 wasn't run in that cell, and its energies at those charges are given the same changes. Any other charge takes the change of the nearest one that was repeated.", "As the Fermi level rises through the gap, the defect's charge goes from +1 to 0, then −1. (+1/0) lies 1.40 eV above the valence-band top and 0.88 eV below the conduction-band bottom. (0/−1) lies 2.21 eV above the valence-band top and 0.08 eV below the conduction-band bottom.", "Counting from the valence-band top, the study from r²SCAN's energies, in the same gap, has (+1/0) at 1.42 eV; (0/−1) at 2.14 eV.", "At a charge of +1, it has 4 P at 2.51 Å, where Ga had 4 P at 2.36 Å. At a charge of 0, with one unpaired electron and 62% of the atoms' spin on one Zr, it has 4 P at 2.51 Å, where Ga had 4 P at 2.36 Å. At a charge of −1, with two unpaired electrons and 54% of the atoms' spin on one Zr, it has 4 P at 2.52 Å, where Ga had 4 P at 2.36 Å.", "The defect's own relaxation in HSE06 gained 0.01 eV at +1, 0.01 eV at 0, 0.01 eV at −1, 0.01 eV at −2 and 0.01 eV at −3.", "At a charge of 0 the defect can capture a hole from the valence-band top, which frees 1.40 eV. The atoms then move, by 1.0 amu^½ Å in mass-weighted distance, and give 0.11 eV to phonons, so the emission peaks at 1.30 eV. Of that relaxation, 0.05 eV is the correction for the cell's size, mostly for the ions' polarisation beyond it. The motion and its forces are only those within the cell. They relax too little within the cell for the phonons' energy to be told from noise, but by a classical estimate the band is 0.17 eV wide at half its height at 300 K. As it came, that energy is 35 meV, for a Huang–Rhys factor of 3.1, which is only for information. The two states' parabolas cross 3.9 eV up, which is the classical barrier to capture without light. Any error in HSE06's gap passes into these energies. This isn't the light of a transition within Zr's own d or f shells, which wasn't calculated. With so little relaxation the barrier can't be told from noise either. This hybrid's light, as it's calculated here, wasn't checked against measurement.", "Where Zr has a partly filled d or f shell, its levels are less sure, since its starting structures and spins come from semilocal functionals, and a hybrid too can misplace such a shell.", "The level (0/−1) lies so near the conduction-band bottom that the charge −1 may not be stable."], "on DD-RSH-CAM": ["Our DFT code then relaxed the perfect cell and five of the defect's structures in DD-RSH-CAM, on the same lattice. The perfect cell's atoms moved by up to 0.01 Å, which gained 0.01 eV, and the defect's structures were given the same moves beforehand. The valence-band top and the gap of 2.38 eV are DD-RSH-CAM's by our DFT code for the crystal's own cell, whose atoms were relaxed likewise, but on a k-mesh and with its symmetry kept. That widened the gap by 0.01 eV. DD-RSH-CAM's share of exact exchange falls from 100% at short range to 11% at long range, which is the inverse of the crystal's electronic permittivity, and is half way between at 0.4 Å.", "At each structure's end our DFT code searched for a lower electronic state, with the net spin free. The atoms were held in that search, so it can miss a state that is lower only once they have moved. At a charge of −3 it found a state 0.10 eV lower, with a net moment of 0.0 μB, which isn't counted, since a carrier is in a band or a wide orbital there, which gains too much by exchange with itself in so small a cell.", "With r²SCAN, VASP also relaxed the states that are stable or nearly so in a larger supercell, of 96 atoms whose images lie 13.4 Å apart, and corrected them likewise. That changed their energies by −0.02 eV at +1, −0.01 eV at 0 and −0.01 eV at −1. DD-RSH-CAM wasn't run in that cell, and its energies at those charges are given the same changes. Any other charge takes the change of the nearest one that was repeated.", "As the Fermi level rises through the gap, the defect's charge goes from +1 to 0, then −1. (+1/0) lies 1.51 eV above the valence-band top and 0.87 eV below the conduction-band bottom. (0/−1) lies 2.27 eV above the valence-band top and 0.10 eV below the conduction-band bottom.", "Counting from the valence-band top, the study from r²SCAN's energies, in HSE06's gap of 2.3 eV, has (+1/0) at 1.42 eV; (0/−1) at 2.14 eV. That puts (+1/0) 0.86 eV and (0/−1) 0.14 eV below HSE06's conduction-band bottom.", "At a charge of +1, it has 4 P at 2.50 Å, where Ga had 4 P at 2.37 Å. At a charge of 0, with one unpaired electron and 62% of the atoms' spin on one Zr, it has 4 P at 2.52 Å, where Ga had 4 P at 2.37 Å. At a charge of −1, with two unpaired electrons and 54% of the atoms' spin on one Zr, it has 4 P at 2.52 Å, where Ga had 4 P at 2.37 Å.", "The defect's own relaxation in DD-RSH-CAM gained 0.02 eV at +1, 0.02 eV at 0, 0.02 eV at −1, 0.02 eV at −2 and 0.02 eV at −3.", "At a charge of 0 the defect can capture a hole from the valence-band top, which frees 1.51 eV. The atoms then move, by 1.1 amu^½ Å in mass-weighted distance, and give 0.11 eV to phonons, so the emission peaks at 1.40 eV. Of that relaxation, 0.05 eV is the correction for the cell's size, mostly for the ions' polarisation beyond it. The motion and its forces are only those within the cell. They relax too little within the cell for the phonons' energy to be told from noise, but by a classical estimate the band is 0.18 eV wide at half its height at 300 K. As it came, that energy is 38 meV, for a Huang–Rhys factor of 2.9, which is only for information. The two states' parabolas cross 4.5 eV up, which is the classical barrier to capture without light. Any error in DD-RSH-CAM's gap passes into these energies. This isn't the light of a transition within Zr's own d or f shells, which wasn't calculated. With so little relaxation the barrier can't be told from noise either. This hybrid's light, as it's calculated here, wasn't checked against measurement.", "Where Zr has a partly filled d or f shell, its levels are less sure, since its starting structures and spins come from semilocal functionals, and a hybrid too can misplace such a shell.", "The level (0/−1) lies so near the conduction-band bottom that the charge −1 may not be stable."]}, "run_times": ["HSE06 single point, with a search for lower states, in our DFT code, 2 runs (48 atoms): 41 to 96 s each on 8 vCPUs (AMD EPYC).", "HSE06 relaxation, with a search for lower states, in our DFT code, 6 runs (48 atoms): 35 to 361 s each on 8 vCPUs (AMD EPYC, Intel Xeon).", "HSE06 band edges of the host in our DFT code (8 atoms): 6 s on 16 vCPUs (AMD EPYC).", "HSE06 relaxation of the host's own cell in our DFT code (8 atoms): 9 s on 8 vCPUs (AMD EPYC).", "HSE06 band edges of the host in our DFT code (8 atoms): 7 s on 8 vCPUs (AMD EPYC).", "DD-RSH-CAM single point, with a search for lower states, in our DFT code, 2 runs (48 atoms): 47 to 88 s each on 8 vCPUs (AMD EPYC).", "DD-RSH-CAM relaxation, with a search for lower states, in our DFT code, 6 runs (48 atoms): 55 to 725 s each on 8 vCPUs (AMD EPYC, Intel Xeon).", "DD-RSH-CAM band edges of the host in our DFT code (8 atoms): 7 s on 16 vCPUs (AMD EPYC).", "DD-RSH-CAM relaxation of the host's own cell in our DFT code (8 atoms): 35 s on 8 vCPUs (Intel Xeon).", "DD-RSH-CAM band edges of the host in our DFT code (8 atoms): 15 s on 8 vCPUs (AMD EPYC).", "HSE06 single point of a reference in our DFT code, 2 runs (2 to 4 atoms): 18 to 23 s each on 8 vCPUs (AMD EPYC).", "r²SCAN single point, with a search for lower states, in our DFT code, 4 runs (48 atoms): 26 to 60 s each on 8 vCPUs (AMD EPYC, Intel Xeon).", "r²SCAN single point of a reference in our DFT code, 2 runs (2 to 4 atoms): 6 to 13 s each on 8 vCPUs (AMD EPYC, Intel Xeon).", "G₀W₀ of the host in our DFT code (8 atoms): 8 s on 16 vCPUs (AMD EPYC).", "G₀W₀ of a doped supercell in our DFT code (48 atoms): 37 s on 16 vCPUs (Intel Xeon)."]}